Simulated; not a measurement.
{"formula": "EuO(OH)", "space_group": "P2_1/m", "property": "Bader charges", "method": {"name": "r²SCAN, with Bader's analysis of the density", "program": "our DFT code", "known_error": "In our tests on over 100 crystals, our DFT code's and VASP's mean charges of an element differed by 0.01 e in the median, and by about 0.3 e at most, in perchlorates, where our DFT code's match a calculation with all the electrons."}, "notes": ["A Bader charge is not an oxidation state: in a salt it's usually smaller, and in an alloy it also counts how the atoms share the space.", "Our own script averages the atoms' charges, and gives any maximum of the density on a bond between two like atoms of a non-metal or metalloid to those atoms.", "The remaining notes are on the crystal's structure and ground state.", "r²SCAN puts Eu's filled 4f levels too high, which narrows the gap of a compound of divalent Eu or closes it, and its volume can be 5% too small. It also binds trivalent Eu too weakly, by about 0.6 eV for each Eu atom beyond its usual error, in our test against measurement.", "Beside the open 4f shell of trivalent Ce, Eu or Yb, the gap in r²SCAN usually opens at the 4f levels, and was 4 to 8 times too narrow in our tests on five oxides.", "r²SCAN can choose the wrong magnetic order, or give one to a crystal that really has none."], "caution": "The crystal's structure or ground state is in some doubt; see the notes after the results.", "values": {"mean_charges_e": {"Eu": 2.09, "O": -1.32, "H": 0.55}, "mean_basin_volumes_Å3": {"Eu": 15.2, "O": 14.7, "H": 2.8}}, "structure": {"cell": {"a": 4.361, "b": 3.742, "c": 6.097, "beta": 108.06}, "sites": [["Eu", "2e", 0.1732, 0.25, 0.3091], ["O", "2e", 0.7375, 0.25, 0.4531], ["O", "2e", 0.747, 0.25, 0.9372], ["H", "2e", 0.5206, 0.25, 0.9222]], "relaxed_in": "r²SCAN", "starting_structure": "a calculated one, made by putting other elements into a structure from the Materials Project or the Crystallography Open Database and relaxing it with the learned potential PET-OMat"}, "ground_state": {"method": "r²SCAN", "program": "our DFT code", "energy_above_hull_meV_per_atom": 0, "magnetic_order": "ferromagnetic", "kind_of_order_is_decided_in_this_method": false}, "notes_on_the_results": {"notes": ["The remaining notes are on the crystal's structure and ground state.", "Its Eu has a moment of about 6 μB, which marks it as trivalent, or nearly so. The real trivalent ion has no moment in its ground state, since its orbital moment, which is left out here, cancels its spin. r²SCAN also puts its one empty majority-spin 4f level at or just above the Fermi level, which closes any real gap or makes it far too narrow.", "The magnetic order is undecided, since the lowest states are too close to rank with confidence.", "The gap depends on the order: in r²SCAN and on the same k-points, another state, with opposed spins and no net moment, has a gap that is 0.09 eV wider."]}, "run_times": {"this_property": ["Our DFT code, r²SCAN single point with Bader charges (8 atoms, 420 k-points, spin-polarised): 15 s on 16 vCPUs (AMD EPYC)."]}}